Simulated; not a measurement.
{"material": "β-Al₀.₂₅Ga₁.₇₅O₃/β-Al₀.₇₅Ga₁.₂₅O₃ on β-Al₀.₇₅Ga₁.₂₅O₃(010)", "family": "junctions of β-Ga₂O₃'s alloys", "design": {"substrate": "beta-Al0.75Ga1.25O3", "face": "010", "first": "beta-Al0.25Ga1.75O3", "second": "beta-Al0.75Ga1.25O3"}, "junction": "β-Al₀.₂₅Ga₁.₇₅O₃/β-Al₀.₇₅Ga₁.₂₅O₃ on β-Al₀.₇₅Ga₁.₂₅O₃(010)", "structure": "β-gallia", "substrate": "β-Al₀.₇₅Ga₁.₂₅O₃", "face": "(010)", "method": {"program": "dft", "version": "0.2.0 for most permittivities and relaxations of superlattices", "settings": "PAW at 520 eV. Each layer is relaxed in r²SCAN as a strained bulk crystal. Its band edges are those of a dielectric-dependent hybrid, which is PBE0 with its share of exact exchange set once to the inverse of the layer's electronic permittivity in r²SCAN. r²SCAN adds the shifts from a finer k-mesh and from spin–orbit coupling. The potentials at the atoms of an r²SCAN superlattice line up the two layers, whose middles are held while the interfaces relax, and the barriers are the mean of its two interfaces'."}, "check_against_measurements": {"summary": "The barrier for electrons was compared with 10 measured junctions of β-(Al,Ga)₂O₃ on β-Ga₂O₃ (Bhuiyan et al., 2020, 2021 and 2023; Wakabayashi et al., 2018), each a valence offset from photoemission plus measured gaps, with up to 52% Al, which was rounded to eighths. Its mean error was 0.07 eV in a value and 0.12 eV in a change between two junctions, but nine of the ten come from one laboratory and are uncertain by 0.15 to 0.2 eV, and four are on (100), which isn't offered here since its calculated value depends by up to 0.2 eV on where the alloy's cell is cut. The barrier for holes, on which the type of alignment rests, failed its check, and the face's effect, alloys with In or more Al, other substrates and the gaps are unchecked.", "properties": {"barrier for electrons": {"bar": "met", "least_change_taken_as_resolved": "0.2 eV"}}, "failed": {"barrier for holes": "an error in a change of 0.133 eV, against a bar of 0.06 and 0.125 for predicting no change"}}, "warnings": "An alloy is one small ordered cell, the interfaces are undoped, and the atoms don't vibrate. Whether a layer could be grown, or would relax its strain, separate or take another structure, is untested.", "definitions": "The barrier for electrons is the second layer's conduction edge less the first's, and that for holes is the first's valence edge less the second's. Of the four methods, the last is the result, and the only one that the check against measurements speaks of. The substrate only sets the lattice in the plane. Strain is positive under tension, against a lattice that in an alloy is interpolated linearly between calculated ones.", "barriers_from_the_first_layer_into_the_second_eV": {"r²SCAN": {"electrons": 0.512, "holes": -0.133}, "HSE06": {"electrons": 0.491, "holes": -0.119}, "dielectric-dependent hybrid": {"electrons": 0.557, "holes": -0.008}, "that hybrid with spin–orbit coupling": {"electrons": 0.556, "holes": -0.008}}, "calculated_alignment": "between straddling and staggered, as one barrier is under 0.1 eV", "layers": [{"material": "β-Al₀.₂₅Ga₁.₇₅O₃", "is_an_ordered_model_of_an_alloy": true, "strains_along_the_cell_vectors_in_the_plane_percent": [-0.81, -0.92], "principal_strains_in_the_plane_percent": [-0.95, -0.8], "strain_along_the_growth_percent": 0.35, "mean_bonds_A": {"Al–O": 1.937, "Ga–O": 1.987, "Ga–O in tetrahedra": 1.837}, "electronic_permittivity_r2scan": 3.65, "share_of_exact_exchange": 0.274, "orbitals_of_the_edges_r2scan": {"valence": {"O 2p": 0.984, "Ga 3d": 0.012}, "conduction": {"O 2s": 0.318, "O 2p": 0.027, "Al 3s": 0.039, "Ga 4s": 0.606, "Ga 4p": 0.009}}, "gap_eV": {"r²SCAN": 3.311, "HSE06": 4.453, "dielectric-dependent hybrid": 5.424, "that hybrid with spin–orbit coupling": 5.424}, "structure_before_relaxing_A": {"symbols": ["O", "O", "O", "O", "O", "O", "O", "O", "O", "O", "O", "O", "Al", "Ga", "Ga", "Ga", "Ga", "Ga", "Ga", "Ga"], "cell": [[5.738, 0.0, 0.0], [-2.903396, 11.732079, 0.0], [0.0, 0.0, 3.039041]], "positions": [[0.15212, 1.935793, 0.0], [2.728206, 2.02965, 0.0], [0.034582, 5.819111, 0.0], [2.800022, 5.912968, 0.0], [0.106397, 9.70243, 0.0], [2.682484, 9.796286, 0.0], [4.25172, 0.046928, 1.51952], [1.558095, 3.83639, 1.51952], [4.134182, 3.930247, 1.51952], [-1.299578, 7.801833, 1.51952], [1.276508, 7.895689, 1.51952], [-1.417117, 11.685151, 1.51952], [2.949113, 3.988907, 0.0], [-0.114509, 7.743172, 0.0], [1.337189, 1.877133, 1.51952], [1.497415, 9.854947, 1.51952], [4.300404, 1.055887, 0.0], [-1.4658, 10.676192, 0.0], [-0.014102, 4.810153, 1.51952], [2.848706, 6.921927, 1.51952]]}, "structure_after_relaxing_A": {"symbols": ["O", "O", "O", "O", "O", "O", "O", "O", "O", "O", "O", "O", "Al", "Ga", "Ga", "Ga", "Ga", "Ga", "Ga", "Ga"], "cell": [[5.738, 0.0, 0.0], [-2.903396, 11.732079, 0.0], [0.0, 0.0, 3.033523]], "positions": [[0.150831, 1.986139, 0.0], [2.74504, 2.091732, 0.0], [0.018194, 5.799113, 0.0], [2.810382, 5.839872, 0.0], [0.112684, 9.698446, 0.0], [2.696232, 9.793895, 0.0], [4.266268, 0.055815, 1.516762], [1.597789, 3.863208, 1.516762], [4.080465, 3.94175, 1.516762], [-1.322211, 7.789975, 1.516762], [1.275036, 7.873872, 1.516762], [-1.41569, 11.71517, 1.516762], [2.940242, 3.997435, 0.0], [-0.121284, 7.711579, 0.0], [1.355335, 1.89736, 1.516762], [1.501309, 9.857779, 1.516762], [4.302253, 1.084507, 0.0], [-1.454451, 10.683296, 0.0], [-0.029918, 4.768587, 1.516762], [2.837533, 6.871264, 1.516762]]}}, {"material": "β-Al₀.₇₅Ga₁.₂₅O₃", "is_an_ordered_model_of_an_alloy": true, "strains_along_the_cell_vectors_in_the_plane_percent": [0.0, 0.0], "principal_strains_in_the_plane_percent": [-0.0, 0.0], "strain_along_the_growth_percent": -0.58, "mean_bonds_A": {"Al–O": 1.932, "Ga–O": 1.984, "Ga–O in tetrahedra": 1.841}, "electronic_permittivity_r2scan": 3.44, "share_of_exact_exchange": 0.29, "orbitals_of_the_edges_r2scan": {"valence": {"O 2p": 0.985, "Ga 3d": 0.005}, "conduction": {"O 2s": 0.309, "O 2p": 0.053, "Al 3s": 0.129, "Ga 4s": 0.496, "Ga 4p": 0.012}}, "gap_eV": {"r²SCAN": 3.689, "HSE06": 4.825, "dielectric-dependent hybrid": 5.972, "that hybrid with spin–orbit coupling": 5.973}, "structure_before_relaxing_A": {"symbols": ["O", "O", "O", "O", "O", "O", "O", "O", "O", "O", "O", "O", "Al", "Al", "Al", "Ga", "Ga", "Ga", "Ga", "Ga"], "cell": [[5.738, 0.0, 0.0], [-2.903396, 11.732079, 0.0], [0.0, 0.0, 2.991]], "positions": [[0.15212, 1.935793, 0.0], [2.728206, 2.02965, 0.0], [0.034582, 5.819111, 0.0], [2.800022, 5.912968, 0.0], [0.106397, 9.70243, 0.0], [2.682484, 9.796286, 0.0], [4.25172, 0.046928, 1.4955], [1.558095, 3.83639, 1.4955], [4.134182, 3.930247, 1.4955], [-1.299578, 7.801833, 1.4955], [1.276508, 7.895689, 1.4955], [-1.417117, 11.685151, 1.4955], [2.949113, 3.988907, 0.0], [-0.114509, 7.743172, 0.0], [1.337189, 1.877133, 1.4955], [1.497415, 9.854947, 1.4955], [4.300404, 1.055887, 0.0], [-1.4658, 10.676192, 0.0], [-0.014102, 4.810153, 1.4955], [2.848706, 6.921927, 1.4955]]}, "structure_after_relaxing_A": {"symbols": ["O", "O", "O", "O", "O", "O", "O", "O", "O", "O", "O", "O", "Al", "Al", "Al", "Ga", "Ga", "Ga", "Ga", "Ga"], "cell": [[5.738, 0.0, 0.0], [-2.903396, 11.732079, 0.0], [0.0, 0.0, 2.973587]], "positions": [[0.208004, 1.953868, 0.0], [2.710891, 2.075685, 0.0], [0.019542, 5.85516, 0.0], [2.798989, 5.834285, 0.0], [0.080509, 9.649936, 0.0], [2.70541, 9.78351, 0.0], [4.257364, 0.053898, 1.486793], [1.571164, 3.815975, 1.486793], [4.086894, 3.926455, 1.486793], [-1.266184, 7.754303, 1.486793], [1.24166, 7.859703, 1.486793], [-1.412066, 11.775427, 1.486793], [2.919724, 3.990357, 0.0], [-0.10968, 7.711602, 0.0], [1.368629, 1.90306, 1.486793], [1.4819, 9.856323, 1.486793], [4.317412, 1.122059, 0.0], [-1.453386, 10.705687, 0.0], [-0.030738, 4.787496, 1.486793], [2.850003, 6.906006, 1.486793]]}}], "superlattice": {"thicknesses_A": {"β-Al₀.₂₅Ga₁.₇₅O₃": 10.6, "β-Al₀.₇₅Ga₁.₂₅O₃": 10.4}, "atoms_held": [2, 5, 9, 12, 16, 19, 22, 25, 29, 32, 36, 39, 44, 47, 50, 53, 58, 61, 64, 67, 71, 74, 78, 81, 85, 88, 93, 96, 100, 103, 107, 110, 113, 116, 121, 124, 127, 130, 135, 138], "structure_before_relaxing_A": {"symbols": ["O", "O", "O", "O", "O", "O", "O", "O", "O", "O", "O", "O", "O", "O", "O", "O", "O", "O", "O", "O", "O", "O", "O", "O", "O", "O", "O", "O", "O", "O", "O", "O", "O", "O", "O", "O", "O", "O", "O", "O", "O", "O", "Al", "Al", "Al", "Al", "Ga", "Ga", "Ga", "Ga", "Ga", "Ga", "Ga", "Ga", "Ga", "Ga", "Ga", "Ga", "Ga", "Ga", "Ga", "Ga", "Ga", "Ga", "Ga", "Ga", "Ga", "Ga", "Ga", "Ga", "O", "O", "O", "O", "O", "O", "O", "O", "O", "O", "O", "O", "O", "O", "O", "O", "O", "O", "O", "O", "O", "O", "O", "O", "O", "O", "O", "O", "O", "O", "O", "O", "O", "O", "O", "O", "O", "O", "O", "O", "O", "O", "Al", "Al", "Al", "Al", "Al", "Al", "Al", "Al", "Al", "Al", "Al", "Ga", "Ga", "Ga", "Ga", "Ga", "Ga", "Ga", "Ga", "Ga", "Ga", "Ga", "Ga", "Ga", "Ga", "Ga", "Ga", "Ga"], "cell": [[5.738, 0.0, 0.0], [-2.903396, 11.732079, 0.0], [0.0, 0.0, 21.024885]], "positions": [[0.150831, 1.986139, -0.0], [0.150831, 1.986139, 3.033523], [0.150831, 1.986139, 6.067046], [0.150831, 1.986139, 9.100569], [2.74504, 2.091732, 3.033523], [2.74504, 2.091732, 6.067046], [2.74504, 2.091732, 9.100569], [0.018194, 5.799113, -0.0], [0.018194, 5.799113, 3.033523], [0.018194, 5.799113, 6.067046], [0.018194, 5.799113, 9.100569], [2.810382, 5.839872, 3.033523], [2.810382, 5.839872, 6.067046], [2.810382, 5.839872, 9.100569], [0.112684, 9.698446, -0.0], [0.112684, 9.698446, 3.033523], [0.112684, 9.698446, 6.067046], [0.112684, 9.698446, 9.100569], [2.696232, 9.793895, 3.033523], [2.696232, 9.793895, 6.067046], [2.696232, 9.793895, 9.100569], [4.266268, 0.055815, 1.516762], [4.266268, 0.055815, 4.550285], [4.266268, 0.055815, 7.583808], [1.597789, 3.863208, 1.516762], [1.597789, 3.863208, 4.550285], [1.597789, 3.863208, 7.583808], [1.597789, 3.863208, 10.617331], [4.080465, 3.94175, 1.516762], [4.080465, 3.94175, 4.550285], [4.080465, 3.94175, 7.583808], [-1.322211, 7.789975, 1.516762], [-1.322211, 7.789975, 4.550285], [-1.322211, 7.789975, 7.583808], [-1.322211, 7.789975, 10.617331], [1.275036, 7.873872, 1.516762], [1.275036, 7.873872, 4.550285], [1.275036, 7.873872, 7.583808], [-1.41569, 11.71517, 1.516762], [-1.41569, 11.71517, 4.550285], [-1.41569, 11.71517, 7.583808], [-1.41569, 11.71517, 10.617331], [2.940242, 3.997435, -0.0], [2.940242, 3.997435, 3.033523], [2.940242, 3.997435, 6.067046], [2.940242, 3.997435, 9.100569], [-0.121284, 7.711579, 3.033523], [-0.121284, 7.711579, 6.067046], [-0.121284, 7.711579, 9.100569], [1.355335, 1.89736, 1.516762], [1.355335, 1.89736, 4.550285], [1.355335, 1.89736, 7.583808], [1.501309, 9.857779, 1.516762], [1.501309, 9.857779, 4.550285], [1.501309, 9.857779, 7.583808], [1.501309, 9.857779, 10.617331], [4.302253, 1.084507, -0.0], [4.302253, 1.084507, 3.033523], [4.302253, 1.084507, 6.067046], [4.302253, 1.084507, 9.100569], [-1.454451, 10.683296, 3.033523], [-1.454451, 10.683296, 6.067046], [-1.454451, 10.683296, 9.100569], [-0.029918, 4.768587, 1.516762], [-0.029918, 4.768587, 4.550285], [-0.029918, 4.768587, 7.583808], [2.837533, 6.871264, 1.516762], [2.837533, 6.871264, 4.550285], [2.837533, 6.871264, 7.583808], [2.837533, 6.871264, 10.617331], [0.208004, 1.953868, 12.104124], [0.208004, 1.953868, 15.077711], [0.208004, 1.953868, 18.051298], [2.710891, 2.075685, 12.104124], [2.710891, 2.075685, 15.077711], [2.710891, 2.075685, 18.051298], [2.710891, 2.075685, 0.0], [0.019542, 5.85516, 12.104124], [0.019542, 5.85516, 15.077711], [0.019542, 5.85516, 18.051298], [2.798989, 5.834285, 12.104124], [2.798989, 5.834285, 15.077711], [2.798989, 5.834285, 18.051298], [2.798989, 5.834285, 0.0], [0.080509, 9.649936, 12.104124], [0.080509, 9.649936, 15.077711], [0.080509, 9.649936, 18.051298], [2.70541, 9.78351, 12.104124], [2.70541, 9.78351, 15.077711], [2.70541, 9.78351, 18.051298], [2.70541, 9.78351, 0.0], [4.257364, 0.053898, 10.61733], [4.257364, 0.053898, 13.590917], [4.257364, 0.053898, 16.564504], [4.257364, 0.053898, 19.538091], [1.571164, 3.815975, 13.590917], [1.571164, 3.815975, 16.564504], [1.571164, 3.815975, 19.538091], [4.086894, 3.926455, 10.61733], [4.086894, 3.926455, 13.590917], [4.086894, 3.926455, 16.564504], [4.086894, 3.926455, 19.538091], [-1.266184, 7.754303, 13.590917], [-1.266184, 7.754303, 16.564504], [-1.266184, 7.754303, 19.538091], [1.24166, 7.859703, 10.61733], [1.24166, 7.859703, 13.590917], [1.24166, 7.859703, 16.564504], [1.24166, 7.859703, 19.538091], [1.49133, 0.043348, 13.590917], [1.49133, 0.043348, 16.564504], [1.49133, 0.043348, 19.538091], [2.919724, 3.990357, 12.104124], [2.919724, 3.990357, 15.077711], [2.919724, 3.990357, 18.051298], [-0.10968, 7.711602, 12.104124], [-0.10968, 7.711602, 15.077711], [-0.10968, 7.711602, 18.051298], [-0.10968, 7.711602, 0.0], [1.368629, 1.90306, 10.61733], [1.368629, 1.90306, 13.590917], [1.368629, 1.90306, 16.564504], [1.368629, 1.90306, 19.538091], [1.4819, 9.856323, 13.590917], [1.4819, 9.856323, 16.564504], [1.4819, 9.856323, 19.538091], [4.317412, 1.122059, 12.104124], [4.317412, 1.122059, 15.077711], [4.317412, 1.122059, 18.051298], [-1.453386, 10.705687, 12.104124], [-1.453386, 10.705687, 15.077711], [-1.453386, 10.705687, 18.051298], [-1.453386, 10.705687, 0.0], [-0.030738, 4.787496, 10.61733], [-0.030738, 4.787496, 13.590917], [-0.030738, 4.787496, 16.564504], [-0.030738, 4.787496, 19.538091], [2.850003, 6.906006, 13.590917], [2.850003, 6.906006, 16.564504], [2.850003, 6.906006, 19.538091]]}, "structure_after_relaxing_A": {"symbols": ["O", "O", "O", "O", "O", "O", "O", "O", "O", "O", "O", "O", "O", "O", "O", "O", "O", "O", "O", "O", "O", "O", "O", "O", "O", "O", "O", "O", "O", "O", "O", "O", "O", "O", "O", "O", "O", "O", "O", "O", "O", "O", "Al", "Al", "Al", "Al", "Ga", "Ga", "Ga", "Ga", "Ga", "Ga", "Ga", "Ga", "Ga", "Ga", "Ga", "Ga", "Ga", "Ga", "Ga", "Ga", "Ga", "Ga", "Ga", "Ga", "Ga", "Ga", "Ga", "Ga", "O", "O", "O", "O", "O", "O", "O", "O", "O", "O", "O", "O", "O", "O", "O", "O", "O", "O", "O", "O", "O", "O", "O", "O", "O", "O", "O", "O", "O", "O", "O", "O", "O", "O", "O", "O", "O", "O", "O", "O", "O", "O", "Al", "Al", "Al", "Al", "Al", "Al", "Al", "Al", "Al", "Al", "Al", "Ga", "Ga", "Ga", "Ga", "Ga", "Ga", "Ga", "Ga", "Ga", "Ga", "Ga", "Ga", "Ga", "Ga", "Ga", "Ga", "Ga"], "cell": [[5.738, 0.0, 0.0], [-2.903396, 11.732079, 0.0], [0.0, 0.0, 21.024885]], "positions": [[0.180038, 1.965577, -0.041152], [0.149761, 1.985842, 3.031067], [0.150831, 1.986139, 6.067046], [0.182684, 1.967362, 9.153807], [2.742933, 2.095243, 3.030851], [2.74504, 2.091732, 6.067046], [2.730423, 2.085034, 9.142318], [0.021522, 5.854167, 0.022028], [0.02, 5.805069, 3.04015], [0.018194, 5.799113, 6.067046], [0.019314, 5.80089, 9.089465], [2.816775, 5.848364, 3.02836], [2.810382, 5.839872, 6.067046], [2.80562, 5.841204, 9.098727], [0.086705, 9.648937, 0.012148], [0.109633, 9.692978, 3.031499], [0.112684, 9.698446, 6.067046], [0.106319, 9.70149, 9.097985], [2.695929, 9.780843, 3.032569], [2.696232, 9.793895, 6.067046], [2.704502, 9.790983, 9.096801], [4.264439, 0.058544, 1.520148], [4.266268, 0.055815, 4.550285], [4.273553, 0.064913, 7.588417], [1.592005, 3.864064, 1.518269], [1.597789, 3.863208, 4.550285], [1.594831, 3.857916, 7.587065], [1.574612, 3.815642, 10.606152], [4.087529, 3.93715, 1.518712], [4.080465, 3.94175, 4.550285], [4.079385, 3.930141, 7.586311], [-1.289728, 7.76927, 1.462767], [-1.322211, 7.789975, 4.550285], [-1.323613, 7.789046, 7.586789], [-1.2947, 7.769093, 10.658498], [1.261471, 7.868697, 1.47254], [1.275036, 7.873872, 4.550285], [1.272997, 7.878409, 7.587756], [-1.413262, 11.716042, 1.52878], [-1.41569, 11.71517, 4.550285], [-1.414266, 11.721145, 7.576543], [-1.411615, 11.773538, 10.593996], [2.932593, 3.995207, 0.014415], [2.940333, 3.99962, 3.032616], [2.940242, 3.997435, 6.067046], [2.930605, 3.992994, 9.098614], [-0.128957, 7.712295, 3.019193], [-0.121284, 7.711579, 6.067046], [-0.130139, 7.714029, 9.112103], [1.346996, 1.898631, 1.506108], [1.355335, 1.89736, 4.550285], [1.347657, 1.897711, 7.597113], [1.493074, 9.856069, 1.520667], [1.501309, 9.857779, 4.550285], [1.502004, 9.860859, 7.584214], [1.493956, 9.85821, 10.600812], [4.309414, 1.102638, 0.011479], [4.298828, 1.088521, 3.036143], [4.302253, 1.084507, 6.067046], [4.310694, 1.102529, 9.102117], [-1.458975, 10.681321, 3.037988], [-1.454451, 10.683296, 6.067046], [-1.455016, 10.705647, 9.101609], [-0.030478, 4.789816, 1.515953], [-0.029918, 4.768587, 4.550285], [-0.03427, 4.767505, 7.5799], [2.84521, 6.888645, 1.513737], [2.837533, 6.871264, 4.550285], [2.833589, 6.874192, 7.582401], [2.842367, 6.888327, 10.607404], [0.213102, 1.947821, 12.0997], [0.208004, 1.953868, 15.077711], [0.210373, 1.946476, 18.048448], [2.715201, 2.072877, 12.096703], [2.710891, 2.075685, 15.077711], [2.71366, 2.07623, 18.052121], [2.728849, 2.085561, -0.028301], [0.021178, 5.852643, 12.090207], [0.019542, 5.85516, 15.077711], [0.022171, 5.854655, 18.055156], [2.792092, 5.828343, 12.100688], [2.798989, 5.834285, 15.077711], [2.797339, 5.838793, 18.054827], [2.801495, 5.834965, 0.014285], [0.082579, 9.654572, 12.100569], [0.080509, 9.649936, 15.077711], [0.079545, 9.647374, 18.055504], [2.704592, 9.801777, 12.097416], [2.70541, 9.78351, 15.077711], [2.704098, 9.787338, 18.057023], [2.695863, 9.796737, 0.015824], [4.258372, 0.052098, 10.601684], [4.256644, 0.058441, 13.586756], [4.257364, 0.053898, 16.564504], [4.250728, 0.046565, 19.542113], [1.570414, 3.812741, 13.585999], [1.571164, 3.815975, 16.564504], [1.572627, 3.819811, 19.5408], [4.078874, 3.940684, 10.602807], [4.086696, 3.92913, 13.585743], [4.086894, 3.926455, 16.564504], [4.086893, 3.944114, 19.544062], [-1.265221, 7.748925, 13.594375], [-1.266184, 7.754303, 16.564504], [-1.261528, 7.750373, 19.541345], [1.25827, 7.86978, 10.64813], [1.243325, 7.860583, 13.591213], [1.24166, 7.859703, 16.564504], [1.245473, 7.856763, 19.543493], [1.495059, 0.042485, 13.586793], [1.49133, 0.043348, 16.564504], [1.493668, 0.039298, 19.552834], [2.919203, 3.987728, 12.094937], [2.919724, 3.990357, 15.077711], [2.92087, 3.994772, 18.056403], [-0.104108, 7.714254, 12.115232], [-0.10968, 7.711602, 15.077711], [-0.108824, 7.710198, 18.0498], [-0.10198, 7.711622, -0.002006], [1.375177, 1.90349, 10.617312], [1.369517, 1.901156, 13.591577], [1.368629, 1.90306, 16.564504], [1.37506, 1.904835, 19.528397], [1.482818, 9.86061, 13.585545], [1.4819, 9.856323, 16.564504], [1.481359, 9.85302, 19.547434], [4.322089, 1.116493, 12.092255], [4.317412, 1.122059, 15.077711], [4.318865, 1.117672, 18.056071], [-1.447922, 10.711625, 12.092061], [-1.453386, 10.705687, 15.077711], [-1.452575, 10.70845, 18.057274], [-1.45129, 10.689214, 0.011452], [-0.029611, 4.773907, 10.605179], [-0.029717, 4.790577, 13.584825], [-0.030738, 4.787496, 16.564504], [-0.025407, 4.793132, 19.549774], [2.850347, 6.902548, 13.586848], [2.850003, 6.906006, 16.564504], [2.854604, 6.901933, 19.548222]]}}, "run_times": ["r²SCAN relaxation of a strained layer in the DFT code, 2 runs (20 atoms): 25 to 28 s each on 16 vCPUs (AMD EPYC).", "r²SCAN bands and permittivity of a strained layer in the DFT code, 2 runs (20 atoms): 78 to 152 s each on 16 vCPUs (AMD EPYC).", "r²SCAN, HSE06, dielectric-dependent hybrid and spin–orbit levels of a strained layer in the DFT code, 2 runs (20 atoms): 71 to 82 s each on 16 vCPUs (AMD EPYC).", "r²SCAN relaxation of the superlattice (140 atoms): 151 s on 16 vCPUs (Intel Xeon)."]}